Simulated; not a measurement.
{"formula": "Ti3FeIr2GaAl2", "space_group": "Amm2", "property": "Bader charges", "method": {"name": "r²SCAN, with Bader's analysis of the density", "program": "our DFT code", "known_error": "In our tests on over 100 crystals, our DFT code's and VASP's mean charges of an element differed by 0.01 e in the median, and by about 0.3 e at most, in perchlorates, where our DFT code's match a calculation with all the electrons."}, "notes": ["Sites are numbered by element in the order of the structure's list, and are given only where an element's atoms differ by 0.05 e or more.", "A Bader charge is not an oxidation state: in a salt it's usually smaller, and in an alloy it also counts how the atoms share the space.", "Our own script averages the atoms' charges, and gives any maximum of the density on a bond between two like atoms of a non-metal or metalloid to those atoms.", "Electrons between the atoms, as in an electride, count as an atom's unless the density has a maximum there.", "The values leave out spin–orbit coupling.", "The remaining notes are on the crystal's structure and ground state.", "r²SCAN puts the magnetic metals Cr, Fe and Co too low in energy beside many of their compounds, so one that has been made can seem unstable, most of all where that element is among its competing phases.", "r²SCAN can give a metal moments that are too large, or that the real one lacks, and can choose the wrong order."], "caution": "The crystal's structure or ground state is in some doubt; see the notes after the results.", "values": {"mean_charges_e": {"Ti": 1.43, "Fe": -1.91, "Ir": -2.56, "Ga": -0.19, "Al": 1.47}, "charges_of_unlike_sites_e": {"Ir1": -2.5, "Ir2": -2.61, "Ga1": -0.22, "Ga2": -0.16, "Al1": 1.31, "Al2": 1.62}, "mean_basin_volumes_Å3": {"Ti": 9.9, "Fe": 20.3, "Ir": 25.6, "Ga": 15.1, "Al": 8.3}}, "structure": {"cell": {"a": 5.923, "b": 12.434, "c": 7.208}, "sites": [["Ti", "4c", 0.2502, 0, 0.4325], ["Ti", "8f", 0.2499, 0.1864, 0.001], ["Fe", "4c", 0.2853, 0, 0.8129], ["Ir", "4d", 0, 0.169, 0.3154], ["Ir", "4e", 0.5, 0.1687, 0.3152], ["Ga", "2a", 0, 0, 0.0857], ["Ga", "2b", 0.5, 0, 0.1035], ["Al", "4d", 0, 0.1353, 0.675], ["Al", "4e", 0.5, 0.1447, 0.6668]], "relaxed_in": "r²SCAN", "starting_structure": "a calculated one from the Open Quantum Materials Database"}, "ground_state": {"method": "r²SCAN", "program": "our DFT code", "energy_above_hull_meV_per_atom": 75, "magnetic_order": "ferromagnetic", "kind_of_order_is_decided_in_this_method": false}, "notes_on_the_results": {"notes": ["The remaining notes are on the crystal's structure and ground state.", "The crystal's relaxation began in space group Amm2 with 9 atoms in the primitive cell, and didn't keep that symmetry.", "The magnetic order is undecided, since an order that lay near or below parallel spins in rougher runs has no final run on this structure."]}, "run_times": {"this_property": ["Our DFT code, r²SCAN single point with Bader charges (36 atoms, 180 k-points, spin-polarised): 10 min on 16 vCPUs (Intel Xeon)."]}}